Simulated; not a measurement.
{"material": "amorphous SiO₂/largely crystalline HfO₂ with an oxide layer of 75% La and 25% Rb", "family": "dipole layers between amorphous silica and largely crystalline hafnia", "design": {"dopant": "Rb", "codopant": "La", "share": 75}, "added_cations_1e14_per_cm2": {"La": 5.44, "Rb": 1.81}, "method": "Learned potentials made this structure. NEP89 quenched the two films, and PET-MAD relaxed them, and then, with every mass set to 25 u, melted the middle of the stack at 5000 K, held it at 3200 K for 4.5 ps, cooled it to 1400 K in 9 ps and then to 100 K, and relaxed it. r²SCAN at 500 eV (PAW, Γ point, dipole correction) then relaxed it for up to 12 steps, towards 0.12 eV/Å. Atoms tagged 0 stayed where the potentials put them, and those tagged 2 moved as one body. The undoped stacks' and crystalline oxides' values were calculated beforehand in the DFT code, with the same PAW files. A threshold shift is the vacuum step of a blank, which is the same stack with a layer of HfO₂, less this stack's.", "check_against_measurements": "This method missed its check: for six elements, differences between mean shifts were 0.32 V off, where 0.25 was allowed and predicting no change gives 0.44. That supports a large change's direction, and not its size. The other quantities are unchecked. No measured shift was compared for Rb.", "limits": "There is no silicon channel, gate metal or fixed charge, and the layer was put at the interface by hand. The potentials have no explicit long-range electrostatics. PET-MAD's energies favour large dipoles more than r²SCAN's do, so it probably exaggerates differences between layers. The slab's free faces can set its gap. The melt's height is fixed by an assumed volume for each oxide, which the added thickness mostly repeats.", "note": "This is one small glass. Its step scatters from glass to glass by 0.6 to 1.2 V, depending on the layer, so only the mean of many is a prediction. A state's shares are as the DFT code divides it among the atoms, and another division would give other shares.", "zero_of_the_shifts": "The blank only adds HfO₂ to HfO₂, which should shift nothing, yet its vacuum step lies 0.26 ± 0.05 V from that of the stack with no layer, for an unknown cause. So the zero of these shifts is unsure by about that much, and those from the blank were mostly more negative than the measured ones.", "threshold_shift_of_all_cells_V": {"mean": -1.153, "standard_error": 0.085, "cells": 126, "mean_from_the_stack_with_no_layer": -0.885}, "r2SCAN": {"vacuum_step_hafnia_less_silica_eV": 0.104, "slab_gap_eV": 4.188, "highest_filled_state_shares": {"O": 0.95, "Si": 0.0, "Hf": 0.05, "La": 0.0, "Rb": 0.0}, "lowest_empty_state_shares": {"O": 0.67, "Si": 0.29, "Hf": 0.01, "La": 0.03, "Rb": 0.0}, "threshold_shift_V": -1.522, "largest_force_left_eV_per_angstrom": 0.088, "dopants": {"La": {"effective_coordination_number": 5.3, "oxygen_bond_angstrom": 2.395, "share_of_its_oxygens_on_Si": 0.44, "share_of_its_oxygens_on_Hf": 0.52}, "Rb": {"effective_coordination_number": 7.55, "oxygen_bond_angstrom": 2.981, "share_of_its_oxygens_on_Si": 0.64, "share_of_its_oxygens_on_Hf": 0.57}}, "Si_O_Si_bridges": 42, "oxygens_on_one_Si": 12, "O_O_bonds": 0}, "structure_from_the_learned_potentials": {"cell_angstrom": [10.5, 10.5, 30.0], "elements": "O O O O O O Si O O O O O Si Si O O Si O O Si O O Si Si O O O Si O Si Si O O O O O Si O O O Si O O Si Si Si O Si Si Si Si Si O O Si Si O O O O O Si O O Si O O O O O O O Hf O Hf Hf O Hf Hf Hf O Hf O O O O O O O Hf Hf O Hf Hf O O O O Hf O O O Hf O O O O Hf O O O O O Hf O O O Hf Hf Hf O Hf O O O Hf Hf O O O O O O O O O O Hf Hf O O O Hf O La Rb O O O La O O La La O Rb O O La O O La", "tags": "110111010000111101000011111101010110011010100010111110011111100110000001211121212222122121212111212211212112111221112111122221221122122221211122111111111111111111", "positions_angstrom": [[7.007, 1.34, 18.998], [2.52, 0.524, 13.24], [5.738, 10.232, 6.542], [0.569, 6.559, 14.6], [0.719, 4.711, 12.658], [4.468, 2.65, 9.716], [6.43, 6.566, 7.771], [8.885, 5.746, 13.474], [1.25, 0.537, 7.655], [0.655, 1.933, 5.535], [3.642, 8.702, 6.98], [6.142, 5.999, 9.292], [4.635, 3.458, 11.135], [4.947, 6.47, 10.285], [10.058, 1.32, 9.322], [9.093, 10.006, 13.776], [0.728, 7.141, 8.171], [2.106, 1.76, 9.828], [9.621, 7.134, 5.625], [8.644, 1.46, 8.51], [10.139, 5.967, 7.929], [3.02, 0.403, 5.862], [10.484, 6.003, 13.187], [8.722, 0.704, 14.946], [4.384, 9.308, 12.858], [9.97, 1.759, 14.845], [9.703, 9.396, 11.236], [7.901, 4.466, 13.499], [0.461, 9.756, 5.43], [5.778, 8.387, 12.752], [0.999, 1.764, 8.692], [0.078, 7.256, 12.2], [2.16, 6.698, 7.519], [0.802, 7.571, 9.744], [4.414, 5.038, 10.843], [4.944, 6.432, 7.056], [1.363, 0.512, 6.039], [7.846, 2.452, 9.6], [7.234, 1.131, 14.543], [7.773, 0.113, 8.284], [3.666, 1.26, 9.695], [8.379, 9.39, 6.113], [6.104, 2.781, 11.592], [7.14, 9.61, 7.17], [4.124, 10.233, 6.92], [3.674, 7.267, 7.691], [8.147, 0.978, 11.722], [10.28, 2.947, 6.52], [0.482, 8.357, 11.127], [5.291, 4.939, 14.554], [3.074, 10.01, 12.141], [7.663, 2.437, 11.224], [8.394, 3.492, 12.267], [0.056, 8.493, 7.576], [9.87, 8.713, 6.123], [8.523, 9.976, 12.23], [8.751, 0.048, 16.483], [1.89, 9.084, 11.542], [3.674, 2.954, 12.304], [6.368, 4.984, 13.307], [6.054, 8.077, 14.292], [9.252, 5.818, 6.573], [8.962, 2.128, 7.058], [5.41, 7.321, 11.572], [7.228, 4.406, 16.449], [9.746, 4.379, 5.929], [3.961, 7.389, 9.286], [6.796, 8.162, 7.834], [7.65, 5.815, 6.978], [4.055, 0.388, 8.413], [0.745, 3.134, 7.835], [3.899, 0.31, 10.972], [5.234, 6.626, 23.04], [8.447, 4.155, 20.315], [5.269, 0.215, 19.35], [8.932, 5.731, 19.165], [5.233, 2.742, 24.513], [6.952, 8.151, 20.346], [3.483, 4.038, 24.143], [1.879, 0.359, 19.015], [1.734, 2.742, 24.516], [6.984, 9.289, 24.141], [10.484, 0.259, 22.755], [6.983, 2.788, 22.559], [3.748, 1.611, 18.974], [5.236, 7.994, 24.511], [5.233, 10.434, 24.565], [1.784, 9.405, 20.599], [3.481, 2.787, 22.559], [1.754, 5.577, 19.214], [3.483, 9.288, 24.141], [8.627, 9.386, 20.139], [6.981, 4.038, 24.143], [10.391, 2.93, 20.417], [5.246, 9.36, 20.771], [1.766, 4.132, 20.718], [3.483, 0.26, 22.752], [7.939, 3.846, 15.036], [8.731, 6.624, 23.041], [10.487, 8.039, 22.555], [1.611, 1.617, 20.638], [8.773, 1.673, 20.995], [10.484, 9.286, 24.142], [9.872, 1.873, 18.69], [3.484, 5.511, 22.754], [0.034, 6.968, 18.942], [5.262, 1.546, 20.976], [1.733, 6.624, 23.039], [6.306, 3.606, 17.484], [0.036, 4.361, 18.943], [6.155, 5.572, 15.869], [8.734, 7.993, 24.512], [8.733, 10.435, 24.57], [7.005, 2.742, 20.487], [3.309, 4.181, 18.712], [1.684, 1.472, 17.312], [10.484, 2.786, 22.561], [8.736, 0.227, 18.541], [0.009, 8.392, 20.378], [3.508, 3.04, 20.431], [0.146, 9.786, 18.691], [5.234, 1.375, 23.041], [3.484, 8.037, 22.557], [1.733, 5.184, 24.566], [5.233, 5.184, 24.568], [2.266, 6.049, 15.469], [1.733, 1.374, 23.043], [8.735, 2.743, 24.516], [7.238, 6.796, 18.824], [5.352, 3.987, 20.403], [8.73, 5.184, 24.57], [6.982, 5.51, 22.754], [1.727, 6.894, 20.905], [6.987, 8.039, 22.556], [1.733, 7.992, 24.51], [6.986, 0.262, 22.753], [1.734, 10.434, 24.569], [3.46, 8.2, 20.423], [10.482, 4.038, 24.145], [3.554, 9.622, 18.722], [5.261, 6.875, 20.833], [8.761, 6.93, 20.906], [8.735, 1.376, 23.044], [10.481, 5.51, 22.756], [3.706, 2.597, 16.767], [1.151, 9.803, 15.469], [3.925, 5.713, 14.362], [4.441, 0.52, 15.803], [8.534, 5.013, 17.209], [4.888, 8.859, 16.262], [6.468, 9.321, 18.434], [2.977, 7.788, 15.991], [5.241, 5.562, 18.751], [5.169, 1.352, 13.724], [1.566, 5.369, 17.146], [8.54, 7.613, 15.711], [7.09, 9.198, 12.155], [5.015, 3.378, 14.894], [1.429, 2.682, 13.222], [1.959, 3.576, 15.232], [3.345, 6.896, 18.895], [0.114, 3.238, 16.744]]}, "structure_after_r2SCAN": {"cell_angstrom": [10.5, 10.5, 30.0], "elements": "O O O O O O Si O O O O O Si Si O O Si O O Si O O Si Si O O O Si O Si Si O O O O O Si O O O Si O O Si Si Si O Si Si Si Si Si O O Si Si O O O O O Si O O Si O O O O O O O Hf O Hf Hf O Hf Hf Hf O Hf O O O O O O O Hf Hf O Hf Hf O O O O Hf O O O Hf O O O O Hf O O O O O Hf O O O Hf Hf Hf O Hf O O O Hf Hf O O O O O O O O O O Hf Hf O O O Hf O La Rb O O O La O O La La O Rb O O La O O La", "tags": "110111010000111101000011111101010110011010100010111110011111100110000001211121212222122121212111212211212112111221112111122221221122122221211122111111111111111111", "positions_angstrom": [[7.27, 1.269, 18.656], [2.535, 0.503, 13.143], [5.738, 10.232, 6.542], [0.456, 6.196, 14.54], [0.778, 4.769, 12.3], [4.472, 2.694, 9.611], [6.43, 6.566, 7.771], [8.914, 5.862, 12.986], [1.25, 0.537, 7.655], [0.655, 1.933, 5.535], [3.642, 8.702, 6.98], [6.142, 5.999, 9.292], [4.663, 3.456, 11.057], [4.935, 6.451, 10.265], [10.06, 1.327, 9.327], [9.137, 9.967, 13.567], [0.728, 7.141, 8.171], [2.117, 1.753, 9.822], [9.621, 7.134, 5.625], [8.644, 1.46, 8.51], [10.139, 5.967, 7.929], [3.02, 0.403, 5.862], [10.551, 5.997, 12.984], [8.85, 0.712, 14.699], [4.36, 9.233, 12.744], [10.105, 1.738, 14.504], [9.663, 9.289, 11.076], [8.028, 4.529, 13.19], [0.461, 9.756, 5.43], [5.787, 8.373, 12.661], [0.999, 1.764, 8.692], [0.421, 7.437, 12.338], [2.16, 6.698, 7.519], [0.794, 7.487, 9.748], [4.38, 5.027, 10.788], [4.944, 6.432, 7.056], [1.363, 0.512, 6.039], [7.824, 2.498, 9.477], [7.388, 1.208, 14.303], [7.773, 0.113, 8.284], [3.697, 1.294, 9.674], [8.379, 9.39, 6.113], [6.136, 2.778, 11.476], [7.14, 9.61, 7.17], [4.124, 10.233, 6.92], [3.674, 7.267, 7.691], [8.168, 0.943, 11.509], [10.28, 2.947, 6.52], [0.545, 8.391, 11.069], [5.473, 4.885, 14.367], [3.108, 10.03, 12.032], [7.678, 2.426, 11.096], [8.499, 3.481, 12.022], [0.056, 8.493, 7.576], [9.87, 8.713, 6.123], [8.511, 9.943, 12.057], [8.955, 0.073, 16.22], [1.919, 9.256, 11.251], [3.713, 2.909, 12.199], [6.473, 4.97, 13.068], [6.111, 8.065, 14.179], [9.252, 5.818, 6.573], [8.962, 2.128, 7.058], [5.442, 7.271, 11.53], [7.559, 4.418, 16.161], [9.746, 4.379, 5.929], [3.961, 7.389, 9.286], [6.796, 8.162, 7.834], [7.65, 5.815, 6.978], [4.055, 0.388, 8.413], [0.745, 3.134, 7.835], [4.02, 0.372, 10.948], [5.54, 6.493, 22.678], [8.764, 4.053, 19.971], [5.566, 0.126, 18.995], [9.257, 5.65, 18.835], [5.539, 2.609, 24.152], [7.258, 8.07, 19.991], [3.789, 3.905, 23.782], [2.159, 0.244, 18.688], [2.04, 2.61, 24.154], [7.291, 9.156, 23.779], [10.79, 0.126, 22.393], [7.289, 2.655, 22.197], [3.999, 1.489, 18.634], [5.542, 7.861, 24.149], [5.539, 10.301, 24.204], [2.1, 9.281, 20.233], [3.788, 2.654, 22.197], [2.082, 5.452, 18.896], [3.79, 9.156, 23.779], [8.94, 9.286, 19.876], [7.287, 3.905, 23.782], [10.681, 2.829, 20.069], [5.53, 9.265, 20.413], [2.074, 4.009, 20.391], [3.79, 0.127, 22.39], [8.21, 3.918, 14.706], [9.038, 6.491, 22.68], [10.793, 7.906, 22.193], [1.884, 1.491, 20.292], [9.067, 1.533, 20.616], [10.79, 9.153, 23.78], [10.116, 1.823, 18.344], [3.791, 5.378, 22.392], [0.368, 6.876, 18.585], [5.558, 1.429, 20.609], [2.039, 6.491, 22.677], [6.783, 3.576, 17.268], [0.352, 4.287, 18.622], [6.385, 5.517, 15.648], [9.04, 7.86, 24.15], [9.039, 10.302, 24.208], [7.31, 2.66, 20.132], [3.649, 4.075, 18.431], [1.874, 1.372, 17.003], [10.791, 2.653, 22.2], [8.988, 0.159, 18.298], [0.308, 8.287, 20.03], [3.823, 2.912, 20.105], [0.404, 9.71, 18.376], [5.541, 1.242, 22.679], [3.791, 7.904, 22.195], [2.039, 5.051, 24.205], [5.539, 5.051, 24.206], [2.33, 5.864, 15.128], [2.04, 1.241, 22.681], [9.041, 2.611, 24.154], [7.554, 6.707, 18.483], [5.656, 3.875, 20.11], [9.036, 5.051, 24.208], [7.288, 5.377, 22.392], [2.07, 6.768, 20.547], [7.293, 7.906, 22.194], [2.039, 7.86, 24.148], [7.292, 0.129, 22.391], [2.041, 10.301, 24.207], [3.778, 8.076, 20.064], [10.789, 3.905, 23.783], [3.853, 9.506, 18.347], [5.56, 6.772, 20.471], [9.091, 6.821, 20.549], [9.042, 1.243, 22.682], [10.787, 5.378, 22.394], [3.764, 2.569, 16.49], [1.132, 9.698, 15.235], [4.114, 5.67, 14.202], [4.596, 0.433, 15.615], [8.904, 5.037, 16.839], [4.758, 8.697, 16.089], [6.849, 9.246, 18.167], [2.858, 7.686, 15.607], [5.576, 5.44, 18.454], [5.274, 1.258, 13.58], [1.978, 5.109, 16.844], [8.569, 7.676, 15.55], [7.042, 9.235, 12.017], [5.218, 3.329, 14.712], [1.402, 2.645, 12.878], [2.035, 3.514, 14.83], [3.67, 6.815, 18.484], [0.246, 3.17, 16.419]]}, "run_times": ["melt and quench of 2 cells with the learned potential PET-MAD, 64 runs (162 atoms): 1,971 to 5,144 s each on 4 vCPUs (AMD EPYC, Intel Xeon).", "r²SCAN relaxation, 126 runs (162 atoms): 99 to 1,410 s each on 16 vCPUs (AMD EPYC, Intel Xeon).", "HSE06 single point, 4 runs (162 atoms): 381 to 1,614 s each on 16 vCPUs (AMD EPYC, Intel Xeon)."]}